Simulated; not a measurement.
{"formula": "C8H2CrN2O5", "space_group": "C2/c", "property": "electric field gradients and quadrupole couplings", "method": {"name": "r²SCAN+rVV10", "program": "dft", "known_error": "In our tests on 74 crystals, 83 quadrupole couplings of various elements lay typically 10% from the measured ones, and within 25% four times in five, though small ones can be far off."}, "notes": ["The gradients are for atoms at rest. Vzz is the tensor's principal value of largest size. A coupling is the size of eQVzz/h, for the isotope's tabulated quadrupole moment Q (Stone, IAEA, INDC(NDS)-0833, 2021). A site's number counts its element's sites in the structure's order.", "Our tests had no ²H, and no ¹⁴N in a molecule. Where water or a CH₃, NH₃ or NH₄ group turns, a measured coupling is an average, and can be far smaller.", "The remaining notes are on the crystal's structure and ground state.", "In a crystal of molecules, the gap in r²SCAN+rVV10 was typically 35 to 45% narrower than by G₀W₀ in our tests."], "caution": "Some of these results are doubtful; see the notes after them.", "structure": {"cell": {"a": 23.64, "b": 5.748, "c": 17.564, "beta": 126.21}, "sites": [["Cr", "8f", 0.1079, 0.0293, 0.444], ["C", "8f", 0.0253, 0.2025, 0.3642], ["C", "8f", 0.0538, 0.1611, 0.9657], ["C", "8f", 0.087, 0.1465, 0.8409], ["C", "8f", 0.1315, 0.2285, 0.5489], ["C", "8f", 0.15, 0.4405, 0.689], ["C", "8f", 0.1582, 0.231, 0.4187], ["C", "8f", 0.1872, 0.1616, 0.026], ["C", "8f", 0.1828, 0.1246, 0.2223], ["O", "8f", 0.0268, 0.2994, 0.1848], ["O", "8f", 0.019, 0.271, 0.9773], ["O", "8f", 0.0748, 0.245, 0.7759], ["O", "8f", 0.1866, 0.353, 0.4001], ["O", "8f", 0.2332, 0.2844, 0.0742], ["N", "8f", 0.1437, 0.3548, 0.609], ["N", "8f", 0.1691, 0.3212, 0.205], ["H", "8f", 0.0996, 0.4228, 0.6778], ["H", "8f", 0.1893, 0.3379, 0.7506]], "relaxed_in": "r²SCAN+rVV10", "starting_structure": "a measured one from the Crystallography Open Database"}, "values": {"sites": {"Cr": {"Vzz_1e21_V_per_m2": -0.56, "asymmetry": 0.89, "isotope": "53Cr", "quadrupole_coupling_size_MHz": 2.05, "highest_NQR_line_MHz": 1.15}, "C1": {"Vzz_1e21_V_per_m2": -6.93, "asymmetry": 0.02}, "C2": {"Vzz_1e21_V_per_m2": -6.96, "asymmetry": 0.03}, "C3": {"Vzz_1e21_V_per_m2": -6.76, "asymmetry": 0.01}, "C4": {"Vzz_1e21_V_per_m2": -6.03, "asymmetry": 0.2}, "C5": {"Vzz_1e21_V_per_m2": -4.53, "asymmetry": 0.81}, "C6": {"Vzz_1e21_V_per_m2": -7.05, "asymmetry": 0.0}, "C7": {"Vzz_1e21_V_per_m2": -7.08, "asymmetry": 0.01}, "C8": {"Vzz_1e21_V_per_m2": -7.61, "asymmetry": 0.12}, "O1": {"Vzz_1e21_V_per_m2": -1.55, "asymmetry": 0.07, "isotope": "17O", "quadrupole_coupling_size_MHz": 0.962, "highest_NQR_line_MHz": 0.288}, "O2": {"Vzz_1e21_V_per_m2": -1.65, "asymmetry": 0.15, "isotope": "17O", "quadrupole_coupling_size_MHz": 1.02, "highest_NQR_line_MHz": 0.306}, "O3": {"Vzz_1e21_V_per_m2": -1.12, "asymmetry": 0.31, "isotope": "17O", "quadrupole_coupling_size_MHz": 0.696, "highest_NQR_line_MHz": 0.205}, "O4": {"Vzz_1e21_V_per_m2": -1.9, "asymmetry": 0.11, "isotope": "17O", "quadrupole_coupling_size_MHz": 1.17, "highest_NQR_line_MHz": 0.351}, "O5": {"Vzz_1e21_V_per_m2": -1.9, "asymmetry": 0.11, "isotope": "17O", "quadrupole_coupling_size_MHz": 1.17, "highest_NQR_line_MHz": 0.352}, "N1": {"Vzz_1e21_V_per_m2": 3.16, "asymmetry": 0.34, "Vzz_axis": "at 22° to its shortest bond (to C)", "isotope": "14N", "quadrupole_coupling_size_MHz": 1.56, "highest_NQR_line_MHz": 1.3}, "N2": {"Vzz_1e21_V_per_m2": 1.48, "asymmetry": 0.52, "Vzz_axis": "at 13° to its shortest bond (to C)", "isotope": "14N", "quadrupole_coupling_size_MHz": 0.733, "highest_NQR_line_MHz": 0.645}, "H1": {"Vzz_1e21_V_per_m2": 2.6, "asymmetry": 0.07, "isotope": "2H", "quadrupole_coupling_size_MHz": 0.18, "highest_NQR_line_MHz": 0.138}, "H2": {"Vzz_1e21_V_per_m2": 2.57, "asymmetry": 0.05, "isotope": "2H", "quadrupole_coupling_size_MHz": 0.177, "highest_NQR_line_MHz": 0.135}}}, "ground_state": {"method": "r²SCAN+rVV10", "program": "dft", "energy_above_hull_meV_per_atom": 537, "magnetic_order": "none"}, "notes_on_the_results": {"notes": ["By Löwdin's projections, N1's p orbital along the axis of Vzz holds 1.20 electrons, and the two across it 1.35 each on average; N2's p orbital along the axis of Vzz holds 1.22 electrons, and the two across it 1.33 each on average. These counts move charge from anions to cations, so they compare only between sites with like neighbours, and to about 0.03 electron. In our tests an imbalance of under 0.2 electron followed the gradient poorly.", "Where the asymmetry is near 1, Vzz's sign and axis say little.", "The remaining notes are on the crystal's structure and ground state.", "Its volume ends 11% smaller than in the measured structure from which it began. The calculation leaves out thermal and zero-point expansion."]}, "run_times": {"this_property": ["r²SCAN+rVV10 single point with electric field gradients (72 atoms, 48 k-points): 95 s on 16 vCPUs (Intel Xeon).", "r²SCAN+rVV10 single point (72 atoms, 48 k-points): 99 s on 16 vCPUs (Intel Xeon).", "Together these used 52 vCPU-minutes."]}}